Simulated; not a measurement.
{"material": "amorphous C₆₅B₂₆N₉ at 2.382 g/cm³", "nominal_atomic_percent": {"B": 26.0, "C": 65.0, "N": 9.0}, "how_its_cells_were_made": "Learned potentials (NEPs) cooled 6 melts of about 100 atoms (starting temperature 4100 to 4400 K) at 9.5 to 36 K/ps, at the stated density. Of several coolings of each, the amorphous one of lowest energy was annealed by the learned potential PET-MAD. The amorphous ones were 4 from NEP89. VASP, in r²SCAN+rVV10 without spin, then relaxed each glass's atoms at 0 K. Springs hindered gas molecules from forming while it was hot. The density is an input. So fast a quench leaves far more dangling bonds than a real film has, and the composition may really crystallise or unmix.", "cells": 4, "density": {"method": "It's an input.", "g_per_cm3": 2.38}, "pressure": {"method": "The static pressure at that density, in r²SCAN+rVV10 by our DFT code.", "known_error": "It was within 1.5 GPa of VASP's in 19 films. It depends on the quench, and isn't a prediction of a deposited film's stress.", "gpa": 3.0}, "thermal_conductivity": {"method": "Calculated by the harmonic theory of Allen and Feldman, in r²SCAN+rVV10 without spin, by our plane-wave PAW DFT code. That relaxed each cell's atoms again at its volume, to 0.003 eV/Å, and found its force constants by perturbation theory, at 500 eV and the k-point (¼, ¼, ¼). They were interpolated to 4×4×4 wavevectors. The long-ranged forces of the Born charges are left out in every cell, and the levels there are smeared by 0.05 eV. A mode's diffusivity sums its couplings to the others by the heat flux, and we gave that sum's delta function a Gaussian's standard deviation of 2.4 to 2.6 meV, which is four spacings of the lower half of the modes. The modes have Bose–Einstein statistics, and the structure is frozen at every temperature. Anharmonicity, the long free paths of sound waves, any electrons' heat and a film's interfaces are left out.", "known_error": "It failed its check, and can read far too low. For 17 films of silicon nitride, silicon and carbon at room temperature, it gave a median 0.7 of the measured value, and 0.4 to 1.0 for eight in ten. It told them apart no better than one constant does. Hydrogenated silicon came out at a third of the measured value, and a bulk diamond-like carbon at under a tenth. Three carbon films read 0.8 to 1.5 at room temperature, and 0.4 to 0.9 at 100 K.", "numerical_tests": "In tests on ten networks' cells, more k-points moved the value at 300 K by 1% or less, and the Born charges' forces by up to 3%. Twice the atoms raised silicon's by 11%. VASP's force constants, with our own sum, agreed within about 1% in one cell.", "cautions": ["Some of these results are doubtful; see the notes after them."], "at_300_k_w_per_m_k": 1.86, "its_standard_error_over_the_cells": 0.07, "by_cell_at_300_k_w_per_m_k": {"1": 1.79, "2": 2.08, "3": 1.77, "4": 1.79}, "thermal_diffusivity_at_300_k_mm2_per_s": 0.929, "by_temperature_w_per_m_k": {"100 K": 0.449, "150 K": 0.829, "200 K": 1.21, "250 K": 1.56, "300 K": 1.86, "400 K": 2.3, "500 K": 2.59, "600 K": 2.79}, "notes_on_the_results": {"cautions": ["In every cell, halving or doubling the Gaussian changes the value at 100 K by 13 to 25%.", "Cell 3: Its response to a field was very uneven, or off by over 10% by the program's estimate, so it was run again without the field."]}}, "minimum_thermal_conductivity": {"method": "Cahill and Pohl's formula, for comparison, with the speeds of sound from Voigt's averages of VASP's r²SCAN+rVV10 elastic constants. For those a learned potential proposed how the ions follow a strain.", "known_error": "For 17 films, the value at 300 K was a median 0.75 of the measured one, and 0.55 to 1.5 for eight in ten. It told them apart no better than one constant does.", "longitudinal_and_transverse_speeds_km_per_s": [12.5, 7.09], "at_300_k_w_per_m_k": 1.8, "at_high_temperature_w_per_m_k": 3.6}, "thermodynamics": {"method": "Our harmonic sums over the same r²SCAN+rVV10 modes of our DFT code, at constant volume.", "known_error": "They weren't checked against measurements. They leave out anharmonicity, expansion, the glass transition and the configurational entropy.", "heat_capacity_j_per_g_k": {"100 K": 0.145, "150 K": 0.31, "200 K": 0.491, "250 K": 0.671, "300 K": 0.84, "400 K": 1.13, "500 K": 1.35, "600 K": 1.51}, "vibrational_entropy_at_300_k_j_per_k_and_mole_of_atoms": 6.31, "zero_point_energy_mev_per_atom": 152.0}, "vibrations": {"method": "Our sums over the same harmonic r²SCAN+rVV10 modes and Allen–Feldman diffusivities of our DFT code, with the cells pooled. A participation ratio is 1 where all atoms share a mode's energy equally.", "known_error": "They weren't checked against measurements. In four cells of various glasses, VASP's wavenumbers agreed within about 5 cm⁻¹ (root mean square). So small a cell describes the lowest band poorly, and overstates a localised mode's participation ratio.", "columns": ["per cent of the modes", "their mean diffusivity in mm²/s", "per cent of the conductivity at 300 K", "their mean participation ratio at Γ"], "by_wavenumber_per_cm": {"0 to 100": [0.4, 3.787, 4.4, null], "100 to 200": [3.4, 1.366, 12.0, 0.38], "200 to 300": [5.9, 1.07, 15.0, 0.43], "300 to 400": [7.1, 0.968, 14.7, 0.45], "400 to 500": [8.2, 0.914, 13.9, 0.47], "500 to 600": [9.4, 0.888, 12.9, 0.48], "600 to 700": [9.9, 0.864, 10.9, 0.51], "700 to 800": [8.9, 0.807, 7.3, 0.49], "800 to 900": [6.5, 0.793, 4.1, 0.42], "900 to 1000": [5.7, 0.652, 2.3, 0.33], "1000 to 1100": [6.1, 0.48, 1.3, 0.35], "1100 to 1200": [6.3, 0.339, 0.7, 0.33], "1200 to 1300": [7.2, 0.215, 0.4, 0.29], "1300 to 1400": [6.1, 0.119, 0.1, 0.2], "1400 to 1500": [4.6, 0.069, 0.0, 0.12], "1500 to 1600": [3.1, 0.051, 0.0, 0.1], "1600 to 1700": [0.8, 0.013, 0.0, 0.05], "1700 to 1800": [0.2, 0.0, 0.0, 0.02], "2000 to 2100": [0.1, 0.0, 0.0, 0.02], "2100 to 2200": [0.1, 0.0, 0.0, 0.02], "2200 to 2300": [0.1, 0.0, 0.0, 0.02]}}, "notes_on_the_results": {"remarks": ["2 of the 6 melts ended with crystallites or stacked layers, and are left out."]}, "run_times": ["r²SCAN+rVV10 relaxation, perturbation theory and Allen–Feldman sums in our DFT code, 4 runs (97 to 103 atoms): 241 to 331 s each on 16 vCPUs (AMD EPYC, Intel Xeon).", "r²SCAN+rVV10 relaxation, perturbation theory with a field and Allen–Feldman sums in our DFT code (103 atoms): 465 s on 16 vCPUs (AMD EPYC)."]}